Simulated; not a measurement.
{"formula": "Sc6Ti7Ni16", "space_group": "Fm-3m", "property": "electric field gradients and quadrupole couplings", "method": {"name": "r²SCAN", "program": "our DFT code", "known_error": "In our tests on 74 crystals, 83 quadrupole couplings of various elements lay typically 10% from the measured ones, and within 25% four times in five, though small ones can be far off."}, "notes": ["The gradients are for atoms at rest. Vzz is the tensor's principal value of largest size. A coupling is the size of eQVzz/h, for the isotope's tabulated quadrupole moment Q (Stone, IAEA, INDC(NDS)-0833, 2021). A site's number counts its element's sites in the structure's order."], "caution": "Some of these results are doubtful; see the notes after them.", "values": {"sites": {"Sc": {"Vzz_1e21_V_per_m2": 0.98, "asymmetry": 0.0, "Vzz_axis": "along ⟨100⟩", "isotope": "45Sc", "quadrupole_coupling_size_MHz": 5.21, "highest_NQR_line_MHz": 1.12}, "Ti1": {"Vzz_1e21_V_per_m2": 0.0}, "Ti2": {"Vzz_1e21_V_per_m2": -5.01, "asymmetry": 0.72, "isotope": "49Ti", "quadrupole_coupling_size_MHz": 29.9, "highest_NQR_line_MHz": 6.06}, "Ni1": {"Vzz_1e21_V_per_m2": -1.64, "asymmetry": 0.0, "isotope": "61Ni", "quadrupole_coupling_size_MHz": 6.41, "highest_NQR_line_MHz": 3.21}, "Ni2": {"Vzz_1e21_V_per_m2": -0.53, "asymmetry": 0.0, "isotope": "61Ni", "quadrupole_coupling_size_MHz": 2.08, "highest_NQR_line_MHz": 1.04}}}, "structure": {"cell": {"a": 11.796}, "sites": [["Sc", "24e", 0.297, 0, 0], ["Ti", "4a", 0, 0, 0], ["Ti", "24d", 0, 0.25, 0.25], ["Ni", "32f", 0.1198, 0.1198, 0.1198], ["Ni", "32f", 0.3259, 0.3259, 0.3259]], "relaxed_in": "r²SCAN", "starting_structure": "a guess, made by putting other elements into another crystal's structure, and relaxing or resizing it with learned potentials"}, "ground_state": {"method": "r²SCAN", "program": "our DFT code", "energy_above_hull_meV_per_atom": 0, "magnetic_order": "none"}, "notes_on_the_results": {"notes": ["Among the atoms of Sc, Vzz lies along 3 different directions.", "The gradient at Ni1 and Ni2 is less sure than the known error says. In our repeats of gradients over 0.3 × 10²¹ V/m² that passed our other checks, our DFT code's and VASP's sizes differed by over a quarter at 17 of 48 sites of Ni and 12 of 44 of Ir, against 4% of all others.", "At Ti2, Ni1 and Ni2, a coarser mesh of k-points may change the gradient by up to a quarter, or by 0.04 × 10²¹ V/m² where it is small."]}, "run_times": {"this_property": ["Our DFT code, r²SCAN single point with electric field gradients (29 atoms, 6×6×6 k-mesh): 26 s on 16 vCPUs (Intel Xeon).", "Our DFT code, r²SCAN single point with electric field gradients (29 atoms, 5×5×5 k-mesh): 69 s on 4 vCPUs (Intel Xeon).", "Together these used 12 vCPU-minutes."]}}